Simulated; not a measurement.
{"formula": "K", "space_group": "Im-3m", "property": "phonon spectrum", "method": {"name": "harmonic phonons by finite displacements in r²SCAN", "program": "The DFT code for the forces and phonopy 4.13 for the interpolation, with our own scripts for the force constants and sums", "known_error": "In our tests on crystals that r²SCAN makes metals without moments, the entropy at 298 K was typically 2% from the measured one and at worst 13% too low (13 crystals), the highest optical frequency at Γ, without any longitudinal shift, typically 4% and at worst 14% (14), and the zone's boundary wasn't tested."}, "notes": ["The force constants are from frozen waves at 14 distinct wavevectors, on a superlattice that is at least 21 Å across. The softest waves were calculated again with more k-points.", "The electrons are smeared by 0.15 eV, which weakens any anomaly that comes from the Fermi surface.", "The sums over the modes are given whether or not the crystal survives to each temperature, and leave out anharmonicity, thermal expansion and the electrons' part.", "The k-points can move a metal's low modes far: in our tests a denser mesh raised one by half in one metal, and made a large imaginary one real in another.", "An instability that the Fermi surface causes between the calculated wavevectors could be missed, as could a weak one to a uniform strain.", "The Debye temperature is that of a Debye spectrum with the same mean frequency, and can lie far from the usual one, which rests on the sound waves.", "The dispersion's lines are in the reciprocal axes of the conventional cell, and run from Γ up to the wave that doubles the primitive cell. A point with * is interpolated, which is least sure for the lowest branches, and can make a real mode imaginary."], "caution": "The crystal's structure or ground state is in some doubt; see the notes after the results.", "structure": {"cell": {"a": 5.346}, "sites": [["K", "2a", 0, 0, 0]], "relaxed_in": "r²SCAN", "starting_structure": "a measured one from the Crystallography Open Database"}, "values": {"has_imaginary_modes": false, "highest_frequency_cm-1": 79, "frequencies_at_zone_boundary_cm-1": {"N": [19, 49, 79], "H": [75, 75, 75]}, "dispersion_cm-1": {"(ζ, 0, 0)": {"ζ = 0": [0, 0, 0], "ζ = 1/4": [27, 27, 32], "ζ = 1/2": [51, 51, 55], "ζ = 3/4": [69, 69, 69], "ζ = 1": [75, 75, 75]}, "(ζ, ζ, 0)": {"ζ = 0": [0, 0, 0], "ζ = 1/8*": [7, 19, 29], "ζ = 1/4": [13, 35, 55], "ζ = 3/8*": [17, 45, 73], "ζ = 1/2": [19, 49, 79]}, "(ζ, ζ, ζ)": {"ζ = 0": [0, 0, 0], "ζ = 1/4": [33, 33, 63], "ζ = 1/2": [61, 61, 61], "ζ = 3/4": [39, 71, 71], "ζ = 1": [75, 75, 75]}}, "density_of_states": {"bin_width_cm-1": 5, "percent_of_modes": [0, 0, 1, 3, 5, 7, 8, 6, 6, 7, 9, 9, 8, 8, 16, 6]}, "mean_frequency_cm-1": 51, "debye_temperature_of_the_mean_frequency_K": 99, "widest_gap_cm-1": 0, "zero_point_energy_meV_per_atom": 9.6, "vibrational_free_energy_meV_per_atom": {"50 K": 5, "100 K": -9, "200 K": -55, "298 K": -113, "600 K": -337, "1000 K": -694}, "vibrational_entropy_J_per_K_mol_atoms": {"50 K": 19.6, "100 K": 35.1, "200 K": 51.9, "298 K": 61.8, "600 K": 79.2, "1000 K": 91.9}, "isochoric_heat_capacity_J_per_K_mol_atoms": {"50 K": 20.6, "100 K": 23.7, "200 K": 24.6, "298 K": 24.8, "600 K": 24.9, "1000 K": 24.9}, "isochoric_specific_heat_at_298_K_J_per_g_K": 0.634, "mean_on_site_force_constant_N_per_m": {"K": 7}, "rms_displacement_along_one_axis_at_298_K_Å": {"K": 0.37}, "rms_displacement_along_one_axis_at_0_K_Å": {"K": 0.101}}, "measured": ["The measured heat capacity is 29.6 J/(K·mol of atoms), at 298.15 K, from a thermochemical table (quoted by the CRC Handbook of Chemistry and Physics, 2000).", "The measured standard entropy is 64.7 J/(K·mol of atoms), at 298.15 K, from a thermochemical table (quoted by the CRC Handbook of Chemistry and Physics, 2000).", "A measured heat capacity is at constant pressure, and so tends to lie above one at constant volume. It also includes any share of the spins and of the conduction electrons.", "A measured entropy includes any share of the spins and of the conduction electrons, and what expansion adds, which a value at a fixed volume leaves out.", "Measured: Debye temperature 99 K (calorimetric, average over temperature range).", "Measured: Debye temperature 90.6 K.", "Measured: Debye temperature 99 K (average value).", "Measured: heat capacity 29.5 J/(mol K).", "Measured: heat capacity 29.58 J/(mol K) (bcc, 298 K).", "Measured: standard entropy 15.2 cal/(mol K) (298 K, heat capacity integration).", "Measured: standard entropy 65 J/(mol K) (298 K).", "Measured: standard entropy 65 J/(mol K) (cubic)."], "ground_state": {"method": "r²SCAN", "program": "dft", "energy_above_hull_meV_per_atom": 0, "magnetic_order": "none"}, "notes_on_the_results": {"notes": ["The zone's boundary is listed only where a wave doubles the cell. The softest mode there moves the atoms mostly across the wavevector.", "The spectrum has no gap wider than 6 cm⁻¹.", "The remaining notes are on the crystal's structure and ground state.", "Its volume ends 6% larger than in the measured structure from which it began, which is beyond the usual error."]}, "run_times": {"this_property": ["r²SCAN single point, 5 runs: from 6 s (1 atom, 16×16×16 k-mesh) to 28 s (2 atoms, 2,048 k-points) on 4 vCPUs (Intel Xeon), summing to 65 s.", "r²SCAN single point, 15 runs: from 13 s (2 atoms, 2,048 k-points) to 1.8 min (8 atoms, 512 k-points) on 16 vCPUs (Intel Xeon), summing to 12 min.", "phonopy, phonon spectrum and thermal properties from given force constants (1 atom): 1 s on 4 vCPUs (AMD EPYC).", "phonopy, phonon density of states from given force constants (1 atom): 2 s on 4 vCPUs (AMD EPYC).", "phonopy, phonon dispersion from given force constants (1 atom): 1 s on 4 vCPUs (AMD EPYC).", "Together these used 3.3 vCPU-hours."]}}